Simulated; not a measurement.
{"formula": "AgFeSe2", "space_group": "I-42d", "property": "relaxed structure and ground state", "method": {"name": "r²SCAN", "program": "VASP 6.6.1", "in_general": "The crystal is relaxed with density functional theory in VASP, a plane-wave PAW code, using r²SCAN, a meta-GGA functional, with spin. DFT starts from a learned potential's guess (PET-MAD or PET-OMat) where that lies near the starting structure, and from the starting structure too where the guess goes far. A few collinear magnetic orders are tried wherever a moment survives, and the relaxation keeps the starting symmetry unless such an order lowers it. All this is at 0 K, for perfectly ordered crystals, without zero-point energy, spin–orbit coupling, a Hubbard U or long-range dispersion forces. VASP gives the energies, forces and stresses, and our own optimiser moves the atoms and the cell, with the stress corrected for the finite cutoff."}, "structure": {"cell": {"a": 5.914, "c": 10.972}, "sites": [["Ag", "4a", 0, 0, 0], ["Fe", "4b", 0, 0, 0.5], ["Se", "8d", 0.2894, 0.25, 0.125]], "relaxed_in": "r²SCAN", "starting_structure": "a calculated one from the Alexandria database", "before_relaxation": {"space_group": "I-42d", "cell": {"a": 5.92, "c": 11.084}, "sites": [["Ag", "4a", 0, 0, 0], ["Fe", "4b", 0, 0, 0.5], ["Se", "8d", 0.2869, 0.25, 0.125]]}}, "values": {"volume_Å3_per_atom": 23.99, "density_g_per_cm3": 5.57, "formation_energy_eV_per_atom": -0.319, "cohesive_energy_eV_per_atom": 3.47, "band_gap_eV": 0.68, "least_direct_gap_eV": 0.96, "magnetic_order": "antiferromagnetic", "net_spin_moment_μB_per_formula_unit": 0.0, "largest_atomic_spin_moment_μB": 3.45}, "notes_on_the_results": {"notes": ["Relaxed AgFeSe₂: space group I-42d, 8 atoms in the primitive cell, 23.99 Å³ per atom, 5.57 g/cm³", "Neighbours: Ag has 4 Se at 2.65 Å [AgSe₄ tetrahedron, angles 106 to 118°]. Fe has 4 Se at 2.37 Å [FeSe₄ tetrahedron]. Se has 2 Fe at 2.37 Å (117° apart) and 2 Ag at 2.65 Å.", "Formation energy: −0.319 eV per atom, from fcc Ag (space group Fm-3m), ferromagnetic bcc Fe (space group Im-3m) and trigonal Se (space group P3_121).", "Magnetism: antiferromagnetic, with no net moment. Spins are opposed in all of the Fe–Fe pairs at 4.03 Å. The spins form alternating (001) layers, 2.7 Å apart. The moments within atomic spheres, whose radii are about 0.4 of each atom's shortest bond and so grow with it, are Fe ±3.45 μB.", "This is the lowest state found from 11 collinear starts. On the structure relaxed from parallel spins, rougher runs with fewer k-points give the states these energies in meV per Fe, by the share of Fe–Fe pairs that are opposed: this order (all at 4.07 Å and none at 5.91 Å), −404; 3/4 at 4.07 Å and half at 5.91 Å, −335; half at 4.07 Å and none at 5.91 Å, −250; half at 4.07 Å and all at 5.91 Å, −241; parallel, 0. With each relaxed and with the full k-points, this state lies 430 meV per Fe below parallel spins. The list leaves out further states, from −157 up. In the list, the state at 0 is a metal.", "Band gap (r²SCAN): 0.68 eV, indirect, from the zone-boundary point k = (0.5, 0.5, 0) to the zone-boundary point k = (0, 0, 1). The least direct gap is 0.96 eV, at the zone-boundary point k = (0.5, 0.5, 0). Here k is in the reciprocal axes of the conventional cell."]}, "run_times": {"this_calculation": ["The learned potential PET-OMat, first guess at the structure, which DFT may not use (8 atoms): 9 s on 4 vCPUs (AMD EPYC).", "VASP, r²SCAN single point, 10 runs (8 atoms, light settings): from 2.9 min (32 k-points, spin-polarised) to 7.5 min (128 k-points, spin-polarised) on 4 vCPUs (Intel Xeon), summing to 53 min.", "VASP, r²SCAN single point, 6 runs (spin-polarised): from 5.1 min (8 atoms, 5×5×5 k-mesh) to 11 min (16 atoms, 64 k-points, light settings) on 16 vCPUs, summing to 50 min.", "The learned potential PET-OMat, finite-difference Hessian to precondition DFT's relaxation, 2 runs (8 atoms): 9 s each on 4 vCPUs (AMD EPYC).", "VASP, r²SCAN relaxation, 2 runs (8 atoms, spin-polarised): 8.7 min (75 k-points, 4 steps) and 15 min (5×5×5 k-mesh, 3 steps) on 16 vCPUs (AMD EPYC).", "VASP, r²SCAN single point with band energies (8 atoms, 5×5×5 k-mesh, bands at 116 k-points, spin-polarised): 13 min on 16 vCPUs (AMD EPYC).", "Together these used 27 vCPU-hours."]}}